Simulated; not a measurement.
{"formula": "KSnF5", "space_group": "C2/c", "property": "orbital make-up of the electronic states", "method": {"name": "r²SCAN, with Löwdin's projections of the states", "program": "our DFT code", "known_error": "In our tests on 61 crystals, our DFT code and VASP agreed within 0.05 eV on a centre and 1 point on a share nine times in ten, but another choice of orbitals often changes a share by 10 to 60% of itself, and typically moves a centre by 0.1 eV, or by 0.3 for an early metal's d and 0.7 for a metal's p."}, "notes": ["Our DFT code projects the states on free atoms' orbitals, made orthogonal by Löwdin's method, and our own script averages over energy, so counts and shares are approximate.", "A shell's centre is the mean energy of the middle 80% of its filled states, over all its element's atoms, and its marks are the means around their 10% and 90% points. Its count includes its share of the bonds, so a formally empty shell has one too.", "What a shell has below the lowest energy that is counted, as in the 2s bands of N, O and F, is left out, so its count can be short.", "Energies are from the valence-band top, and states are counted down to −12 eV, or −17 for K 3p and Sn 5s. A shell may have gaps between its marks, so its centre is a mean and needn't be a level. Weight in a distant band can pull a mark far out, and the centre too.", "The shares of the highest filled and the lowest empty state are means over any states that are degenerate with them. Those within 0.3 eV can differ, since a flatter band nearby can outweigh that state.", "The rest of the states lies in shells that aren't named, such as most elements' outer s, or in no orbital, as between the atoms. At the lowest empty state it is so large that the named shells are a poor description. Most metals' empty p shells aren't projected on, so their neighbours' counts and shares take in part of that weight.", "These states are calculated without spin–orbit coupling, which would split Sn 5p.", "The remaining notes are on the crystal's structure and ground state.", "The gap of a halide in r²SCAN is typically 25 to 35% too narrow, by our tests."], "caution": "The crystal's structure or ground state is in some doubt; see the notes after the results.", "values": {"filled_shells": {"K 3p": {"electrons_per_atom": 6.0, "centre_eV": -8.65, "lower_mark_eV": -8.7, "upper_mark_eV": -8.6}, "Sn 5s": {"electrons_per_atom": 0.5, "centre_eV": -5.31, "lower_mark_eV": -6.1, "upper_mark_eV": -3.3}, "Sn 5p": {"electrons_per_atom": 0.6, "centre_eV": -2.83, "lower_mark_eV": -5.0, "upper_mark_eV": -1.2}, "F 2p": {"electrons_per_atom": 5.6, "centre_eV": -1.27, "lower_mark_eV": -3.4, "upper_mark_eV": -0.3}}, "shares_within_0.3_eV_of_the_valence_band_top_percent": {"F 2p": 100}, "shares_within_0.3_eV_of_the_conduction_band_bottom_percent": {"Sn 5s": 42, "F 2p": 21, "Sn 5p": 1, "the rest": 36}, "shares_of_the_highest_filled_state_percent": {"F 2p": 100}, "shares_of_the_lowest_empty_state_percent": {"Sn 5s": 39, "F 2p": 19, "the rest": 42}}, "structure": {"cell": {"a": 9.901, "b": 7.305, "c": 8.177, "beta": 114.51}, "sites": [["K", "4e", 0, 0.4751, 0.25], ["Sn", "4a", 0, 0, 0], ["F", "4e", 0, 0.0409, 0.25], ["F", "8f", 0.0086, 0.2654, 0.9799], ["F", "8f", 0.2137, 0.012, 0.6085]], "relaxed_in": "r²SCAN", "starting_structure": "a calculated one from the Alexandria database"}, "ground_state": {"method": "r²SCAN", "program": "our DFT code", "energy_above_hull_meV_per_atom": 10, "magnetic_order": "none"}, "notes_on_the_results": {"notes": ["The highest energy at which K 3p holds most of the states is −8.59 eV, and the next band begins 2.45 eV above that.", "The remaining notes are on the crystal's structure and ground state.", "The crystal lies 10 meV per atom above another structure of this formula, one from our own calculations in space group P-1."]}, "run_times": {"this_property": ["Our DFT code, r²SCAN single point with density of states (14 atoms, 100 k-points, 800-point k-mesh for the density of states): 29 s on 16 vCPUs (Intel Xeon)."]}}